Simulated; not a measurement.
{"formula": "Ti3ON3", "space_group": "I-43m", "property": "plasma frequency and Fermi velocity", "method": {"name": "r²SCAN", "program": "The DFT code and BoltzTraP2 26.3.1", "known_error": "In our tests on 28 metals, its plasma frequencies missed the measured ones by 13% in the median and were mostly too high, most of all in the magnets Fe and FeSn, at 1.7 and 2.6 times the measured."}, "notes": ["BoltzTraP2 interpolated the bands from 84 irreducible k-points. The sums over the Fermi surface are at 300 K, without spin–orbit coupling. The plasma frequency is Drude's, unscreened. All electrons are taken to have one mean free path λ, which isn't calculated. Correlations that make electrons heavier are left out."], "values": {"plasma_frequency_eV": 2.07, "rms_fermi_velocity_1e5_m_per_s": 2.96, "resistivity_times_mean_free_path_1e-16_ohm_m2": 35.7}, "structure": {"cell": {"a": 8.417}, "sites": [["Ti", "24g", 0.1215, 0.1215, 0.3714], ["O", "8c", 0.1445, 0.1445, 0.1445], ["N", "24g", 0.1233, 0.1233, 0.6137]], "relaxed_in": "r²SCAN", "starting_structure": "a calculated one from the Alexandria database"}, "ground_state": {"method": "r²SCAN", "program": "dft", "energy_above_hull_meV_per_atom": 58, "magnetic_order": "none"}, "notes_on_the_results": {"notes": ["On their own k-mesh, these sums have 0.20 states per eV and atom at the Fermi level.", "The remaining notes are on the crystal's structure and ground state.", "The ground state's Fermi level lies about 1.4 eV above a gap of about 0.4 eV, with 4 electrons between them for every 28 atoms."]}, "run_times": {"this_property": ["r²SCAN single point with band energies, 5 runs (28 atoms, 6×6×6 k-mesh): from 12 s (bands at 20 k-points) to 1.7 min (bands at 320 k-points) on 16 vCPUs (AMD EPYC), summing to 4.0 min.", "BoltzTraP2, band interpolation and Boltzmann transport, 3 runs (28 atoms, 7 bands): from 2 s (20 irreducible k-points) to 4 s (84 irreducible k-points) on 4 vCPUs (AMD EPYC), summing to 8 s.", "Together these used 65 vCPU-minutes."]}}